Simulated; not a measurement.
{"formula": "RuBr3", "space_group": "P6_3/mcm", "property": "magnetocrystalline anisotropy and orbital moments", "method": {"name": "r²SCAN with spin–orbit coupling, by second variation with a local stand-in for r²SCAN's exchange–correlation kernel in the spins' response", "program": "dft", "known_error": "On 20 ferromagnetic metals in our tests, given their measured structures and orders, it had the measured easy direction for 15 and the anisotropy constant within a factor of two for 10, but another order can reverse its sign."}, "notes": ["These values belong to the calculated collinear order, which may well not be the real one, and another order would have others.", "The finest k-mesh has 2,016 points, with 120 empty bands and a smearing of 0.1 eV.", "The remaining notes are on the crystal's structure and ground state.", "A measured crystal that otherwise matches it is reported with a distortion to a lower symmetry, which the calculated one lacks.", "Without a U, r²SCAN+rVV10 can turn an insulating oxide or halide with moments into a metal.", "r²SCAN+rVV10 can give a metal moments that are too large, or that the real one lacks, and can choose the wrong order."], "structure": {"cell": {"a": 6.435, "c": 5.809}, "sites": [["Ru", "2b", 0, 0, 0], ["Br", "6g", 0.3154, 0, 0.25]], "relaxed_in": "r²SCAN+rVV10", "starting_structure": "a calculated one from the Materials Project"}, "values": {"anisotropy_constant_MJ_per_m3": null}, "ground_state": {"method": "r²SCAN+rVV10", "program": "dft", "energy_above_hull_meV_per_atom": 0, "magnetic_order": "ferromagnetic"}, "notes_on_the_results": {"notes": ["None of the figures below is given as a value, since it is an oxide or a halide that comes out as a metal, which is often false and then spoils the anisotropy.", "Spin–orbit coupling is added to the collinear state by second variation. In r²SCAN the spin moments within atomic spheres are Ru 0.15 μB.", "The easy axis comes out as c. Spins at right angles to it, along a, cost 0.353 meV per magnetic atom more, so K = 0.54 MJ/m³, to within about 0.07 from the k-points and their smearing.", "Orbital moments within atomic spheres, in second variation, with the spins along c and then along a, and positive where parallel to the atom's spin: Ru 0.071 and 0.009; Br 0.003 and 0.001 μB."]}, "run_times": {"this_property": ["r²SCAN single point with force-theorem magnetic anisotropy (8 atoms, 252 k-points, spin-polarised): 63 s on 4 vCPUs (AMD EPYC).", "r²SCAN single point with force-theorem magnetic anisotropy (8 atoms, 252 k-points, 2,016-point k-mesh for the non-self-consistent bands, spin-polarised): 52 s on 16 vCPUs (AMD EPYC).", "pymatgen, Ewald sums of magnetic dipoles: 1 s on 4 vCPUs (AMD EPYC).", "Together these used 18 vCPU-minutes."]}}